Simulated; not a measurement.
{"series": "Rh on Si's site in different crystals, at a charge of +1, as a scatterer of heat", "what_changes": "the host, in order of its own conductivity", "about": "These values are gathered from the members' own records, and the series may have further members that aren't given here. A pair of members is compared in the methods that have both. The methods disagree on it if two put it in opposite orders, each by more than any stated margin, and it's otherwise too close to tell if one is within that margin. Signs are counted likewise. A percentage is null where the mean size is within the margin. Agreement between methods doesn't show that they're right.", "quantities": [{"quantity": "the thermal resistivity that 1e20 defects per cm³ add at 300 K, in m K/kW", "methods_and_checks": ["Each value is from VASP's force constants in that method, our T-matrix for one defect, and phono3py's Boltzmann equation, with our own sum over the three lowest branches. HSE06 and PBEsol take part of their force constants from r²SCAN, so the three aren't independent. Scattering by free carriers is left out, and for dopants that give them the measured added resistivity is typically four times r²SCAN's. For other impurities r²SCAN's is typically off by a factor of 1.6, either way. Both missed our pass mark of 1.5. Defects nearly always lower the conductivity, so the tally of signs says little here."], "members": [{"member": "Si", "r²SCAN": 7.64, "HSE06": 7.37, "PBEsol": 8.47}, {"member": "β-Si3N4", "note": "Our conductivity of pure β-Si3N4 is 1.5 to 2 times the measured one.", "r²SCAN": 9.98, "HSE06": 9.93, "PBEsol": 11.8}, {"member": "4H-SiC", "note": "It's at 2b (0.3333, 0.6667, 0.25).", "r²SCAN": 3.75, "HSE06": 3.67, "PBEsol": 4.06}, {"member": "3C-SiC", "r²SCAN": 3.06, "HSE06": 3.04, "PBEsol": 3.37}], "agreement": {"all methods": {"on_each_member's_sign": {"agree": 4, "disagree": 0}, "on_each_pair's_order": {"agree": 6, "disagree": 0}}, "HSE06 against r²SCAN": {"on_each_member's_sign": {"agree": 4, "disagree": 0}, "on_each_pair's_order": {"agree": 6, "disagree": 0}, "mean_difference": -0.105, "mean_absolute_difference_as_percent_of_the_mean_size": 1.7, "mean_absolute_difference_in_changes_between_members_as_percent_of_their_mean_size": 3.2}, "PBEsol against r²SCAN": {"on_each_member's_sign": {"agree": 4, "disagree": 0}, "on_each_pair's_order": {"agree": 6, "disagree": 0}, "mean_difference": 0.818, "mean_absolute_difference_as_percent_of_the_mean_size": 13.4, "mean_absolute_difference_in_changes_between_members_as_percent_of_their_mean_size": 20.5}}}, {"quantity": "the fall in the conductivity, as a mean over directions, at 300 K with 1e20 defects per cm³, in per cent", "methods_and_checks": ["Each value is from VASP's force constants in that method, our T-matrix for one defect, and phono3py's Boltzmann equation, with our own sum over the three lowest branches. HSE06 and PBEsol take part of their force constants from r²SCAN, so the three aren't independent. Scattering by free carriers is left out, and for dopants that give them the measured added resistivity is typically four times r²SCAN's. For other impurities r²SCAN's is typically off by a factor of 1.6, either way. Both missed our pass mark of 1.5. Defects nearly always lower the conductivity, so the tally of signs says little here."], "members": [{"member": "Si", "r²SCAN": 54.8, "HSE06": 55.2, "PBEsol": 51.9}, {"member": "β-Si3N4", "note": "Our conductivity of pure β-Si3N4 is 1.5 to 2 times the measured one.", "r²SCAN": 67.5, "HSE06": 67.3, "PBEsol": 66.0}, {"member": "4H-SiC", "note": "It's at 2b (0.3333, 0.6667, 0.25).", "r²SCAN": 60.7, "HSE06": 62.5, "PBEsol": 62.8}, {"member": "3C-SiC", "r²SCAN": 59.3, "HSE06": 61.1, "PBEsol": 60.9}], "agreement": {"margin": 1.0, "all methods": {"on_each_member's_sign": {"agree": 4, "disagree": 0}, "on_each_pair's_order": {"agree": 6, "disagree": 0}}, "HSE06 against r²SCAN": {"on_each_member's_sign": {"agree": 4, "disagree": 0}, "on_each_pair's_order": {"agree": 6, "disagree": 0}, "mean_difference": 0.95, "mean_absolute_difference_as_percent_of_the_mean_size": 1.7, "mean_absolute_difference_in_changes_between_members_as_percent_of_their_mean_size": 18.7}, "PBEsol against r²SCAN": {"on_each_member's_sign": {"agree": 4, "disagree": 0}, "on_each_pair's_order": {"agree": 6, "disagree": 0}, "mean_difference": -0.175, "mean_absolute_difference_as_percent_of_the_mean_size": 3.3, "mean_absolute_difference_in_changes_between_members_as_percent_of_their_mean_size": 45.8}}}, {"quantity": "the guest's mean stiffness against being moved alone, as a change in per cent from that of the atom that it replaces", "methods_and_checks": ["Each value is from VASP's force constants in that method, our T-matrix for one defect, and phono3py's Boltzmann equation, with our own sum over the three lowest branches. HSE06 and PBEsol take part of their force constants from r²SCAN, so the three aren't independent. Scattering by free carriers is left out, and for dopants that give them the measured added resistivity is typically four times r²SCAN's. For other impurities r²SCAN's is typically off by a factor of 1.6, either way. Both missed our pass mark of 1.5."], "members": [{"member": "Si", "r²SCAN": 3.0, "HSE06": -3.0, "PBEsol": 9.0}, {"member": "β-Si3N4", "note": "Our conductivity of pure β-Si3N4 is 1.5 to 2 times the measured one.", "r²SCAN": -15.0, "HSE06": -10.0, "PBEsol": -12.0}, {"member": "4H-SiC", "note": "It's at 2b (0.3333, 0.6667, 0.25).", "r²SCAN": -24.0, "HSE06": -22.0, "PBEsol": -22.0}, {"member": "3C-SiC", "r²SCAN": -24.0, "HSE06": -22.0, "PBEsol": -23.0}], "agreement": {"margin": 2.0, "all methods": {"on_each_member's_sign": {"agree": 3, "disagree": 1}, "on_each_pair's_order": {"agree": 5, "disagree": 0, "too_close_to_tell": 1}}, "HSE06 against r²SCAN": {"on_each_member's_sign": {"agree": 3, "disagree": 1}, "on_each_pair's_order": {"agree": 5, "disagree": 0, "too_close_to_tell": 1}, "mean_difference": 0.75, "mean_absolute_difference_as_percent_of_the_mean_size": 22.7, "mean_absolute_difference_in_changes_between_members_as_percent_of_their_mean_size": 36.7}, "PBEsol against r²SCAN": {"on_each_member's_sign": {"agree": 4, "disagree": 0}, "on_each_pair's_order": {"agree": 5, "disagree": 0, "too_close_to_tell": 1}, "mean_difference": 3.0, "mean_absolute_difference_as_percent_of_the_mean_size": 18.2, "mean_absolute_difference_in_changes_between_members_as_percent_of_their_mean_size": 17.8}}}]}